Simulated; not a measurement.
{"material": "amorphous SiO₂/largely crystalline HfO₂ with an oxide layer of 50% Dy and 50% Lu", "family": "dipole layers between amorphous silica and largely crystalline hafnia", "design": {"dopant": "Lu", "codopant": "Dy", "share": 50}, "added_cations_1e14_per_cm2": {"Dy": 3.63, "Lu": 3.63}, "method": "Learned potentials made this structure. NEP89 quenched the two films, and PET-MAD relaxed them, and then, with every mass set to 25 u, melted the middle of the stack at 5000 K, held it at 3200 K for 4.5 ps, cooled it to 1400 K in 9 ps and then to 100 K, and relaxed it. r²SCAN in our DFT code at 500 eV (PAW, Γ point, dipole correction) then relaxed it for up to 12 steps, towards 0.12 eV/Å. Atoms tagged 0 stayed where the potentials put them, and those tagged 2 moved as one body. The undoped stacks' and crystalline oxides' values were calculated beforehand in our DFT code, with the same PAW files. A threshold shift is the vacuum step of a blank, which is the same stack with a layer of HfO₂, less this stack's. The learned potential is poor for open 4f shells, so it melted Y in place of Dy, and only the DFT relaxation tells the two apart. There Dy is trivalent, with its 4f electrons held in the core, so their levels are left out of the gap.", "check_against_measurements": "This method missed its check: for six elements, differences between mean shifts were 0.32 V off, where 0.25 was allowed and predicting no change gives 0.44. That supports a large change's direction, and not its size. The other quantities are unchecked. Measured with Dy alone, in other stacks: about −0.25 V from a 1 nm cap, of which an unknown share reached the interface (Van Elshocht et al., Journal of Vacuum Science and Technology B 27, 209, 2009). No measured shift was compared for Lu.", "limits": "There is no silicon channel, gate metal or fixed charge, and the layer was put at the interface by hand. The potentials have no explicit long-range electrostatics. PET-MAD's energies favour large dipoles more than r²SCAN's do, so it probably exaggerates differences between layers. The slab's free faces can set its gap. The melt's height is fixed by an assumed volume for each oxide, which the added thickness mostly repeats.", "note": "This is one small glass. Its step scatters from glass to glass by 0.6 to 1.2 V, depending on the layer, so only the mean of many is a prediction. A state's shares are as our DFT code divides it among the atoms, and another division would give other shares.", "caution": "Some of these results are doubtful; see the notes after them.", "zero_of_the_shifts": "The blank only adds HfO₂ to HfO₂, which should shift nothing, yet its vacuum step lies 0.26 ± 0.05 V from that of the stack with no layer, for an unknown cause. So the zero of these shifts is unsure by about that much, and those from the blank were mostly more negative than the measured ones.", "threshold_shift_of_all_cells_V": {"mean": -0.386, "standard_error": 0.072, "cells": 128, "mean_from_the_stack_with_no_layer": -0.121}, "r2SCAN": {"vacuum_step_hafnia_less_silica_eV": -0.501, "slab_gap_eV": 4.278, "highest_filled_state_shares": {"O": 0.95, "Si": 0.0, "Hf": 0.04, "Dy": 0.0, "Lu": 0.0}, "lowest_empty_state_shares": {"O": 0.61, "Si": 0.1, "Hf": 0.1, "Dy": 0.05, "Lu": 0.13}, "threshold_shift_V": -1.083, "largest_force_left_eV_per_angstrom": 0.129, "dopants": {"Dy": {"effective_coordination_number": 5.08, "oxygen_bond_angstrom": 2.271, "share_of_its_oxygens_on_Si": 0.3, "share_of_its_oxygens_on_Hf": 0.7}, "Lu": {"effective_coordination_number": 4.67, "oxygen_bond_angstrom": 2.152, "share_of_its_oxygens_on_Si": 0.6, "share_of_its_oxygens_on_Hf": 0.4}}, "Si_O_Si_bridges": 42, "oxygens_on_one_Si": 12, "O_O_bonds": 0}, "structure_from_the_learned_potentials": {"cell_angstrom": [10.5, 10.5, 29.0], "elements": "O O Si O O O O Si O O O Si O O O Si O Si Si O O O O O O O Si O Si Si O O O Si O O Si O Si O Si O O O O Si O O Si O Si O O O O Si O O Si O O Si Si O O Si Si O Si Si O O O Hf O Hf O Hf Hf Hf Hf Hf O O O O O Hf O O O O O O O Hf O Hf O Hf O Hf O O Hf O Hf O Hf O O O Hf O O O O Hf O O O O O Hf O Hf Hf O O O Hf O Hf O O O O Hf O Hf O O O O O O Dy O O Lu O O Dy Lu Lu O O O O Lu Dy O Dy O", "tags": "01110110011110011111010011011001010100000110011000001100011110110000110111122212122222121112121122212221112212111122212212121121121111112222212111111111111111111111", "positions_angstrom": [[8.967, 6.445, 8.179], [9.66, 8.435, 11.976], [4.592, 4.549, 14.436], [5.141, 6.256, 9.965], [9.405, 0.626, 8.065], [8.012, 5.257, 14.987], [9.602, 4.614, 10.368], [9.169, 3.607, 6.31], [5.308, 5.463, 5.351], [5.967, 2.92, 9.903], [5.558, 5.969, 14.388], [7.089, 5.604, 13.714], [7.198, 9.218, 12.328], [7.286, 8.563, 7.943], [1.901, 3.538, 7.592], [0.391, 9.429, 11.721], [8.39, 0.187, 10.453], [2.004, 4.331, 8.961], [9.591, 10.332, 9.445], [4.099, 7.938, 11.969], [4.008, 9.13, 7.432], [3.584, 4.648, 9.126], [6.119, 5.39, 7.784], [0.86, 5.498, 8.852], [3.068, 9.338, 9.696], [5.901, 0.357, 10.991], [3.455, 10.267, 8.427], [0.84, 4.962, 12.439], [3.147, 8.999, 11.259], [6.698, 5.622, 6.232], [3.082, 10.198, 5.27], [0.408, 10.396, 10.398], [2.336, 0.606, 7.603], [7.334, 0.22, 11.693], [7.866, 4.524, 5.885], [3.06, 10.385, 12.046], [9.377, 0.523, 6.438], [7.292, 7.122, 5.876], [1.704, 3.716, 5.989], [3.676, 7.601, 5.136], [1.979, 0.696, 6.008], [1.628, 8.348, 11.583], [7.766, 6.918, 13.044], [3.804, 6.419, 7.316], [4.608, 0.813, 8.95], [3.664, 1.18, 12.773], [4.209, 2.139, 11.536], [8.884, 2.026, 5.986], [8.414, 7.812, 8.853], [9.402, 3.874, 7.895], [4.685, 5.792, 8.507], [0.396, 0.261, 5.861], [10.494, 2.487, 11.979], [2.306, 1.93, 13.369], [2.661, 4.949, 5.426], [9.754, 5.168, 8.8], [0.123, 4.007, 5.628], [1.571, 3.551, 10.302], [0.678, 1.582, 13.137], [0.551, 6.11, 15.511], [7.864, 7.49, 10.355], [7.172, 8.71, 6.309], [0.309, 3.947, 11.303], [0.475, 10.476, 12.956], [8.358, 9.813, 5.94], [4.127, 9.036, 5.815], [3.829, 6.07, 5.733], [2.122, 2.226, 5.432], [8.111, 7.961, 11.892], [5.19, 1.594, 10.25], [5.762, 9.239, 5.643], [9.678, 8.779, 8.979], [5.722, 4.693, 18.18], [7.264, 3.274, 18.633], [1.809, 7.316, 17.862], [3.808, 9.502, 22.329], [0.306, 5.62, 23.809], [2.055, 1.665, 23.432], [1.762, 7.738, 15.854], [7.303, 4.258, 22.339], [5.635, 0.597, 19.643], [2.056, 6.917, 23.437], [9.046, 5.668, 21.858], [7.308, 8.065, 23.864], [9.044, 0.417, 21.846], [0.306, 8.063, 23.86], [3.888, 9.835, 20.195], [0.305, 4.254, 22.334], [7.355, 9.925, 20.201], [3.886, 4.721, 12.929], [7.277, 1.903, 20.089], [5.559, 8.387, 22.048], [3.685, 1.755, 19.428], [2.055, 5.667, 21.854], [0.15, 7.079, 19.751], [0.226, 8.654, 18.43], [7.303, 2.812, 23.862], [7.305, 9.504, 22.329], [9.052, 3.141, 22.046], [8.82, 6.147, 19.818], [9.055, 8.387, 22.045], [0.304, 9.502, 22.331], [7.3, 0.37, 23.804], [0.328, 4.546, 20.178], [9.286, 5.759, 16.366], [7.11, 7.08, 19.597], [9.051, 1.667, 23.432], [5.554, 3.141, 22.048], [2.085, 0.668, 19.807], [5.557, 5.669, 21.856], [2.706, 7.253, 14.15], [6.551, 8.374, 15.596], [0.2, 3.392, 18.421], [1.927, 4.579, 18.134], [3.807, 0.368, 23.802], [2.057, 3.138, 22.043], [0.306, 2.811, 23.855], [8.99, 0.694, 19.795], [5.553, 0.418, 21.844], [3.806, 8.062, 23.86], [7.301, 4.556, 20.269], [2.056, 8.388, 22.045], [3.871, 6.988, 19.443], [5.557, 6.916, 23.442], [8.842, 4.864, 18.269], [7.427, 9.2, 17.065], [5.554, 1.663, 23.432], [1.359, 2.224, 17.124], [3.752, 4.553, 20.149], [0.298, 0.37, 23.802], [5.51, 5.871, 19.788], [5.746, 9.718, 18.089], [2.015, 5.884, 19.632], [0.469, 9.196, 16.219], [4.711, 0.596, 13.872], [0.189, 9.76, 20.221], [7.302, 5.621, 23.82], [9.054, 6.918, 23.441], [3.802, 2.81, 23.862], [3.806, 4.254, 22.336], [2.053, 0.415, 21.849], [0.402, 1.807, 19.749], [3.806, 5.62, 23.811], [8.963, 2.16, 18.146], [3.472, 4.445, 15.623], [9.006, 7.513, 17.497], [4.805, 8.258, 14.326], [7.847, 0.354, 15.969], [5.585, 3.307, 14.669], [5.318, 4.462, 11.153], [9.215, 10.048, 18.108], [0.082, 2.005, 14.563], [10.083, 0.827, 16.372], [6.532, 1.467, 14.59], [3.762, 8.728, 18.254], [5.804, 2.042, 18.015], [10.086, 3.929, 16.47], [1.93, 9.896, 18.318], [3.623, 8.544, 16.13], [2.486, 6.31, 12.405], [3.904, 3.417, 18.022], [7.603, 1.26, 12.858], [1.356, 3.78, 15.344], [6.838, 4.583, 12.529]]}, "structure_after_r2SCAN": {"cell_angstrom": [10.5, 10.5, 29.0], "elements": "O O Si O O O O Si O O O Si O O O Si O Si Si O O O O O O O Si O Si Si O O O Si O O Si O Si O Si O O O O Si O O Si O Si O O O O Si O O Si O O Si Si O O Si Si O Si Si O O O Hf O Hf O Hf Hf Hf Hf Hf O O O O O Hf O O O O O O O Hf O Hf O Hf O Hf O O Hf O Hf O Hf O O O Hf O O O O Hf O O O O O Hf O Hf Hf O O O Hf O Hf O O O O Hf O Hf O O O O O O Dy O O Lu O O Dy Lu Lu O O O O Lu Dy O Dy O", "tags": "01110110011110011111010011011001010100000110011000001100011110110000110111122212122222121112121122212221112212111122212212121121121111112222212111111111111111111111", "positions_angstrom": [[8.967, 6.445, 8.179], [9.604, 8.6, 12.012], [4.413, 4.84, 14.287], [5.081, 6.339, 9.944], [9.405, 0.626, 8.065], [7.663, 5.476, 15.024], [9.6, 4.701, 10.383], [9.169, 3.607, 6.31], [5.308, 5.463, 5.351], [5.982, 3.005, 9.797], [5.364, 6.253, 14.21], [6.902, 5.807, 13.656], [7.133, 9.335, 12.306], [7.286, 8.563, 7.943], [1.901, 3.538, 7.592], [0.322, 9.604, 11.753], [8.337, 0.228, 10.428], [2.015, 4.347, 8.96], [9.552, 10.354, 9.448], [4.018, 8.135, 11.99], [4.008, 9.13, 7.432], [3.605, 4.628, 9.094], [6.119, 5.39, 7.784], [0.86, 5.498, 8.852], [2.984, 9.319, 9.642], [5.866, 0.501, 11.0], [3.455, 10.267, 8.427], [0.793, 4.98, 12.543], [3.075, 9.155, 11.226], [6.698, 5.622, 6.232], [3.082, 10.198, 5.27], [0.359, 10.504, 10.396], [2.336, 0.606, 7.603], [7.3, 0.338, 11.682], [7.866, 4.524, 5.885], [2.971, 10.622, 11.83], [9.377, 0.523, 6.438], [7.292, 7.122, 5.876], [1.704, 3.716, 5.989], [3.676, 7.601, 5.136], [1.979, 0.696, 6.008], [1.562, 8.533, 11.638], [7.756, 7.065, 13.073], [3.804, 6.419, 7.316], [4.608, 0.813, 8.95], [3.587, 1.37, 12.627], [4.198, 2.326, 11.422], [8.884, 2.026, 5.986], [8.414, 7.812, 8.853], [9.402, 3.874, 7.895], [4.685, 5.792, 8.507], [0.396, 0.261, 5.861], [10.418, 2.542, 11.845], [2.256, 2.122, 13.225], [2.661, 4.949, 5.426], [9.754, 5.168, 8.8], [0.123, 4.007, 5.628], [1.594, 3.66, 10.353], [0.643, 1.772, 13.071], [0.138, 6.965, 15.047], [7.859, 7.545, 10.369], [7.172, 8.71, 6.309], [0.295, 4.03, 11.312], [0.438, 10.652, 12.987], [8.358, 9.813, 5.94], [4.127, 9.036, 5.815], [3.829, 6.07, 5.733], [2.122, 2.226, 5.432], [8.067, 8.088, 11.889], [5.194, 1.698, 10.176], [5.762, 9.239, 5.643], [9.67, 8.794, 9.006], [5.417, 5.549, 17.832], [6.962, 4.146, 18.27], [1.517, 8.099, 17.514], [3.491, 10.505, 21.96], [-0.01, 6.624, 23.44], [1.738, 2.669, 23.064], [1.431, 8.458, 15.56], [6.986, 5.261, 21.97], [5.271, 1.534, 19.298], [1.739, 7.921, 23.068], [8.729, 6.671, 21.489], [6.991, 9.069, 23.495], [8.727, 1.42, 21.477], [-0.011, 9.067, 23.491], [3.534, 10.773, 19.827], [-0.011, 5.258, 21.966], [7.017, 10.836, 19.814], [3.748, 4.92, 12.772], [6.975, 2.85, 19.756], [5.242, 9.391, 21.68], [3.381, 2.685, 19.164], [1.738, 6.67, 21.485], [-0.067, 7.982, 19.538], [-0.01, 9.474, 18.173], [6.986, 3.816, 23.493], [6.988, 10.507, 21.961], [8.735, 4.145, 21.677], [8.588, 7.027, 19.363], [8.738, 9.391, 21.677], [-0.012, 10.506, 21.962], [6.983, 1.374, 23.435], [-0.009, 5.483, 19.806], [9.015, 6.466, 16.038], [6.819, 8.047, 18.956], [8.734, 2.67, 23.063], [5.237, 4.144, 21.679], [1.739, 1.602, 19.412], [5.24, 6.673, 21.487], [2.662, 7.41, 14.222], [6.251, 8.668, 15.801], [-0.065, 4.214, 18.108], [1.636, 5.42, 17.82], [3.49, 1.371, 23.434], [1.74, 4.141, 21.674], [-0.011, 3.814, 23.486], [8.667, 1.591, 19.451], [5.236, 1.421, 21.475], [3.489, 9.066, 23.491], [7.008, 5.56, 19.877], [1.739, 9.391, 21.676], [3.593, 7.907, 19.058], [5.24, 7.92, 23.073], [8.601, 5.598, 17.927], [7.079, 9.678, 17.214], [5.237, 2.667, 23.064], [1.109, 2.944, 16.994], [3.472, 5.505, 19.796], [-0.019, 1.374, 23.433], [5.23, 6.795, 19.389], [5.361, 10.593, 17.8], [1.744, 6.758, 19.293], [0.116, 9.909, 15.97], [4.618, 0.75, 13.706], [-0.058, 10.706, 19.883], [6.986, 6.624, 23.451], [8.738, 7.921, 23.073], [3.486, 3.813, 23.493], [3.489, 5.258, 21.968], [1.736, 1.418, 21.481], [0.027, 2.726, 19.509], [3.489, 6.623, 23.442], [8.647, 2.935, 17.751], [3.254, 4.805, 15.424], [8.878, 8.129, 17.38], [4.652, 8.594, 14.312], [7.544, 0.741, 15.858], [5.369, 3.591, 14.534], [5.234, 4.516, 11.1], [8.887, 10.723, 17.928], [0.03, 2.402, 14.406], [9.664, 1.432, 16.17], [6.34, 1.753, 14.458], [3.434, 9.64, 17.883], [5.498, 2.896, 17.684], [9.945, 4.717, 16.134], [1.614, 10.756, 17.96], [3.248, 9.385, 15.742], [2.382, 6.542, 12.448], [3.599, 4.271, 17.709], [7.584, 1.403, 12.818], [1.122, 4.299, 14.996], [6.75, 4.775, 12.466]]}, "notes_on_the_results": {"known_limit": "Where our DFT code holds a lanthanide's 4f shell in the core, it uses pslibrary's PAW files with an added f projector. That projector was set by agreement with VASP, so a repeat in VASP isn't wholly independent. "}, "run_times": ["melt and quench of 2 cells with the learned potential PET-MAD, 64 runs (164 atoms): 3,044 to 5,144 s each on 4 vCPUs (AMD EPYC).", "r²SCAN relaxation in our DFT code, 128 runs (164 atoms): 127 to 1,263 s each on 16 vCPUs (AMD EPYC, Intel Xeon).", "HSE06 single point in our DFT code, 4 runs (164 atoms): 567 to 900 s each on 16 vCPUs (AMD EPYC)."]}